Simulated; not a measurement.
{"formula": "Rb2CdZnCl6", "space_group": "R-3", "property": "refractive index and optical absorption", "method": {"name": "r²SCAN+rVV10 by independent particles, moved to HSE06's gap, without excitons, local fields, phonons or spin–orbit coupling", "program": "dft", "known_error": "In our tests on 54 crystals with direct gaps over 1.2 eV, it missed the refractive index measured below the gap by 3% on average, while Abbe numbers were about a quarter too high, and absorption near the edge was often only half the measured."}, "notes": ["The onsets share the error of HSE06's gap. In our tests on 31 oxides and halides of Zn, Cd, Ga, In, Ge, Sn or Sb, HSE06's gap was nearly always narrower than the measured one, by 0.55 eV on average.", "The remaining notes are on the crystal's structure and ground state.", "The gap of a halide in r²SCAN+rVV10 is typically 25 to 35% too narrow, by our tests."], "values": {"refractive_index_at_long_wavelengths": 1.79, "electronic_permittivity": 3.21, "refractive_index_at_589_nm": 1.83, "refractive_index_at_589_nm_by_polarisation": {"across c": 1.83, "along c": 1.82}, "birefringence_at_long_wavelengths": 0.004, "birefringence_at_589_nm": 0.004, "abbe_number": 31, "onset_of_direct_absorption_at_1_per_μm_eV": 3.9, "onset_above_band_gap_eV": 0.56, "onset_of_direct_absorption_at_10_per_μm_eV": 5.56, "direct_absorption_at_589_nm_per_μm": 0, "efficiency_of_an_ideal_solar_cell_0.5_μm_thick_by_direct_absorption_percent": 0.2}, "structure": {"cell": {"a": 7.138, "c": 17.329}, "sites": [["Rb", "6c", 0, 0, 0.2501], ["Cd", "3a", 0, 0, 0], ["Zn", "3b", 0, 0, 0.5], ["Cl", "18f", 0.0107, 0.4754, 0.2477]], "relaxed_in": "r²SCAN+rVV10", "starting_structure": "a calculated one from the Alexandria database"}, "ground_state": {"method": "r²SCAN+rVV10", "program": "dft", "energy_above_hull_meV_per_atom": 24, "magnetic_order": "none"}, "notes_on_the_results": {"notes": ["Every transition is moved up by 0.77 eV, which makes the least direct gap 3.34 eV, as in HSE06. That is also its band gap.", "The transition across r²SCAN+rVV10's least direct gap, at Γ, is forbidden or nearly so: its Kane energy 2|p|²/m is under 0.01 eV. The first transition at that point whose mean Kane energy is 1 eV or more lies 0.55 eV higher.", "Direct absorption that is under 1 per μm, but can still matter in a thick piece, begins at the least direct gap of 3.34 eV.", "The polarisations' onsets lie close together: their spread, from where one reaches 1 per μm to where all do, is 0.05 eV.", "Up to 10 eV, the mean ε₂, smoothed by 0.1 eV, has a peak of 2.6 at 7.2 eV."]}, "run_times": {"this_property": ["HSE06 single point with band energies (10 atoms, 50 k-points, bands at 2 k-points): 23 s on 16 vCPUs (Intel Xeon).", "r²SCAN+rVV10 single point with independent-particle optics (10 atoms, 4×4×4 k-mesh, 93 bands, k·p interpolation between the k-points): 52 s on 4 vCPUs (Intel Xeon).", "r²SCAN+rVV10 single point with independent-particle optics (10 atoms, 4×4×4 k-mesh, 1 k-point for the optics, 21 empty bands): 40 s on 4 vCPUs (Intel Xeon).", "Together these used 12 vCPU-minutes."]}}